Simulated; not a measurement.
{"formula": "RaAgAmS3", "space_group": "C2/m", "property": "Bader charges", "method": {"name": "r²SCAN+rVV10, with Bader's analysis of the density", "program": "our DFT code", "known_error": "In our tests on over 100 crystals, our DFT code's and VASP's mean charges of an element differed by 0.01 e in the median, and by about 0.3 e at most, in perchlorates, where our DFT code's match a calculation with all the electrons."}, "notes": ["Sites are numbered by element in the order of the structure's list, and are given only where an element's atoms differ by 0.05 e or more.", "A Bader charge is not an oxidation state: in a salt it's usually smaller, and in an alloy it also counts how the atoms share the space.", "Our own script averages the atoms' charges, and gives any maximum of the density on a bond between two like atoms of a non-metal or metalloid to those atoms.", "Electrons between the atoms, as in an electride, count as an atom's unless the density has a maximum there.", "The values leave out spin–orbit coupling.", "The remaining notes are on the crystal's structure and ground state.", "Nearly all the compounds of Am and Ra from which the hull is built are copies of like elements' compounds, so a missing competing phase is likelier than usual.", "A partly filled 5f shell has several states in r²SCAN, and a calculation can end in one that is up to 0.1 eV per atom above the lowest, with another gap and another ranking of the magnetic orders. In our tests against measurement, r²SCAN bound trivalent americium too weakly, by about 0.8 eV for each Am atom, and tetravalent by 0.4. So it can make americium divalent where it really isn't.", "The ground state's moments on americium are the spins alone, without the orbital moments that spin–orbit coupling brings. In trivalent americium, the usual kind, the orbital moment cancels the spin, so americium may really have no moment.", "r²SCAN puts the filled 5f levels of americium too high and the empty ones too low, which can close a gap, and then makes its magnetic order unreliable.", "r²SCAN+rVV10 can give a metal moments that are too large, or that the real one lacks, and can choose the wrong order."], "caution": "The crystal's structure or ground state is in some doubt; see the notes after the results.", "structure": {"cell": {"a": 17.689, "b": 4.182, "c": 8.638, "beta": 103.74}, "sites": [["Ag", "4i", 0.0149, 0, 0.7043], ["Ra", "4i", 0.3638, 0, 0.9324], ["Am", "4i", 0.3376, 0, 0.4216], ["S", "2a", 0, 0, 0], ["S", "2d", 0, 0.5, 0.5], ["S", "4i", 0.1748, 0, 0.3693], ["S", "4i", 0.1723, 0, 0.7982]], "relaxed_in": "r²SCAN+rVV10", "starting_structure": "a guess, made by putting other elements into another crystal's structure, with its cell estimated from like compounds, by learned potentials and a fit to DFT's volumes"}, "values": {"mean_charges_e": {"Ag": 0.39, "Ra": 1.5, "Am": 1.73, "S": -1.2}, "charges_of_unlike_sites_e": {"S1": -1.21, "S2": -1.02, "S3": -1.24, "S4": -1.25}, "mean_basin_volumes_Å3": {"Ag": 21.6, "Ra": 29.6, "Am": 20.2, "S": 28.0}}, "ground_state": {"method": "r²SCAN+rVV10", "program": "our DFT code", "energy_above_hull_meV_per_atom": 46, "magnetic_order": "ferromagnetic", "kind_of_order_is_decided_in_this_method": false}, "notes_on_the_results": {"notes": ["The remaining notes are on the crystal's structure and ground state.", "The crystal lies 46 meV per atom above another structure of this formula, one built by analogy with a form of BaNdAgS₃, in space group Cmcm.", "The magnetic order is undecided, since the lowest states are too close to rank with confidence."]}, "run_times": {"this_property": ["Our DFT code, r²SCAN+rVV10 single point with Bader charges (12 atoms, 288 k-points, spin-polarised): 2.5 min on 16 vCPUs (Intel Xeon)."]}}